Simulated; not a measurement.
{"formula": "Sc3Co2Pt", "space_group": "P4/mmm", "property": "electric field gradients and quadrupole couplings", "method": {"name": "r²SCAN", "program": "dft", "known_error": "These runs use the DFT code's usual PAW data, as the ground state did."}, "notes": ["The gradients are for atoms at rest. Vzz is the tensor's principal value of largest size. A coupling is the size of eQVzz/h, for the isotope's tabulated quadrupole moment Q (Stone, IAEA, INDC(NDS)-0833, 2021). A site's number counts its element's sites in the structure's order.", "Spin–orbit coupling is left out, which can move the gradients at and beside Pt. In our tests it moved some heavy elements' by next to nothing, and Bi's in Bi₂Se₃ by over half.", "We haven't compared a gradient at Pt with measurement, so the known error doesn't cover it.", "The gradients are those of the magnetic state, whose order, uneven filling of the orbitals or slight distortion can give a site a gradient or an asymmetry that the structure's symmetry forbids. Where it makes a site's atoms differ, the largest is given. An NQR line leaves out the hyperfine field of that order, which would split it.", "The remaining notes are on the crystal's structure and ground state.", "r²SCAN puts the magnetic metals Cr, Fe and Co too low in energy beside many of their compounds, so one that has been made can seem unstable, most of all where that element is among its competing phases.", "r²SCAN can give a metal moments that are too large, or that the real one lacks, and can choose the wrong order."], "caution": "Some of these results are doubtful; see the notes after them.", "structure": {"cell": {"a": 3.201, "c": 9.543}, "sites": [["Sc", "1a", 0, 0, 0], ["Sc", "2g", 0, 0, 0.3236], ["Co", "2h", 0.5, 0.5, 0.1668], ["Pt", "1d", 0.5, 0.5, 0.5]], "relaxed_in": "r²SCAN", "starting_structure": "a calculated one from the Alexandria database"}, "values": {"sites": {"Sc1": {"Vzz_1e21_V_per_m2": -0.01}, "Sc2": {"Vzz_1e21_V_per_m2": 0.58, "asymmetry": 0.0, "isotope": "45Sc", "quadrupole_coupling_size_MHz": 3.1, "highest_NQR_line_MHz": 0.665}, "Co": {"Vzz_1e21_V_per_m2": 0.58, "asymmetry": 0.0, "isotope": "59Co", "quadrupole_coupling_size_MHz": 5.85, "highest_NQR_line_MHz": 1.25}, "Pt": {"Vzz_1e21_V_per_m2": -14.4, "asymmetry": 0.0, "Vzz_axis": "along c"}}}, "ground_state": {"method": "r²SCAN", "program": "dft", "energy_above_hull_meV_per_atom": 13, "magnetic_order": "ferromagnetic"}, "notes_on_the_results": {"notes": ["By Löwdin's projections in the DFT code, Pt's d orbitals hold 9.05 electrons, and dxy + dx²−y² − (dxz + dyz)/2 − dz² is +0.05, with z along the axis of Vzz. These counts move charge from anions to cations, so they compare only between sites with like neighbours, and to about 0.03 electron. A positive imbalance makes Vzz more positive, but uneven p orbitals, which aren't counted, often outweigh it.", "The gradient at Pt is what is left of large parts that cancel.", "At Sc1, Sc2 and Co, a coarser mesh of k-points may change the gradient by up to a quarter, or by 0.04 × 10²¹ V/m² where it is small.", "At Sc1 the asymmetry comes out as 0.00, and 45Sc's coupling and highest NQR line as 0.03 and 0.006 MHz. Only Vzz is given as a value, and it shows only that the gradient is near zero, since in a metal so small a one may be mostly the k-mesh's noise."]}, "run_times": {"this_property": ["r²SCAN single point with electric field gradients (6 atoms, 3,888 k-points, spin-polarised): 2.2 min on 4 vCPUs (Intel Xeon).", "r²SCAN single point with electric field gradients on a coarser k-mesh as a check (6 atoms, 1,960 k-points, spin-polarised): 2.2 min on 4 vCPUs (Intel Xeon).", "r²SCAN single point (6 atoms, 968 k-points, spin-polarised): 63 s on 4 vCPUs (AMD EPYC).", "Together these used 22 vCPU-minutes."]}}